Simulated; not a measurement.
{"series": "Ions by the loss of X from ZnPhX, in the gas", "what_changes": "the ligand X", "about": "These values are gathered from the members' own records, and the series may have further members that aren't given here. A pair of members is compared in the methods that have both. The methods disagree on it if two put it in opposite orders, each by more than any stated margin, and it's otherwise too close to tell if one is within that margin. Signs are counted likewise. A percentage is null where the mean size is within the margin. Agreement between methods doesn't show that they're right.", "quantities": [{"quantity": "the threshold at 0 K of dissociative attachment, with the electron on what is lost, in eV", "methods_and_checks": ["A threshold is the least energy that an electron has to bring for the parts at rest, with no barrier or resonance calculated, and a negative one means that the step gives out energy. Single points in PySCF, in a triple-zeta basis with diffuse functions (quadruple zeta for CCSD(T)), on ωB97X-D3(BJ) structures, with a shared spin–orbit shift and, unless the value is vertical, zero-point energy. A member may never have been made. Each ion has the lowest form that any start reached. Other isomers weren't searched for, and may lie lower. Thresholds of attachment aren't checked against measurements."], "members": [{"member": "e⁻ + ZnHPh → ZnPh + H⁻ (X = H)", "ωB97M-V": 2.63, "PBE0-D3(BJ)": 2.63, "r²SCAN-D4": 2.61, "B2GP-PLYP-D3(BJ)": 2.77, "CCSD(T)": 2.68}, {"member": "e⁻ + ZnMePh → ZnPh + CH3⁻ (X = Me)", "ωB97M-V": 3.13, "PBE0-D3(BJ)": 3.12, "r²SCAN-D4": 3.06, "B2GP-PLYP-D3(BJ)": 3.13, "CCSD(T)": 3.17}, {"member": "e⁻ + ZnEtPh → ZnPh + C2H5⁻ (X = Et)", "ωB97M-V": 3.13, "PBE0-D3(BJ)": 3.13, "r²SCAN-D4": 3.07, "B2GP-PLYP-D3(BJ)": 3.16}, {"member": "e⁻ + ZnPh2 → ZnPh + Ph⁻ (X = Ph)", "ωB97M-V": 2.45, "PBE0-D3(BJ)": 2.5, "r²SCAN-D4": 2.45, "B2GP-PLYP-D3(BJ)": 2.54}], "agreement": {"margin": 0.05, "all methods": {"on_each_member's_sign": {"agree": 4, "disagree": 0}, "on_each_pair's_order": {"agree": 5, "disagree": 0, "too_close_to_tell": 1}}, "PBE0-D3(BJ) against ωB97M-V": {"on_each_member's_sign": {"agree": 4, "disagree": 0}, "on_each_pair's_order": {"agree": 5, "disagree": 0, "too_close_to_tell": 1}, "mean_difference": 0.01, "mean_absolute_difference_as_percent_of_the_mean_size": 0.5, "mean_absolute_difference_in_changes_between_members_as_percent_of_their_mean_size": 7.1}, "r²SCAN-D4 against ωB97M-V": {"on_each_member's_sign": {"agree": 4, "disagree": 0}, "on_each_pair's_order": {"agree": 5, "disagree": 0, "too_close_to_tell": 1}, "mean_difference": -0.0375, "mean_absolute_difference_as_percent_of_the_mean_size": 1.3, "mean_absolute_difference_in_changes_between_members_as_percent_of_their_mean_size": 9.8}, "B2GP-PLYP-D3(BJ) against ωB97M-V": {"on_each_member's_sign": {"agree": 4, "disagree": 0}, "on_each_pair's_order": {"agree": 5, "disagree": 0, "too_close_to_tell": 1}, "mean_difference": 0.065, "mean_absolute_difference_as_percent_of_the_mean_size": 2.3, "mean_absolute_difference_in_changes_between_members_as_percent_of_their_mean_size": 18.9}, "CCSD(T) against ωB97M-V": {"on_each_member's_sign": {"agree": 2, "disagree": 0}, "on_each_pair's_order": {"agree": 1, "disagree": 0}, "mean_difference": 0.045, "mean_absolute_difference_as_percent_of_the_mean_size": 1.6, "mean_absolute_difference_in_changes_between_members_as_percent_of_their_mean_size": 2.0}}}, {"quantity": "the threshold at 0 K of dissociative ionisation, in eV", "methods_and_checks": ["A threshold is the least energy that an electron has to bring for the parts at rest, with no barrier or resonance calculated, and a negative one means that the step gives out energy. Single points in PySCF, in a triple-zeta basis with diffuse functions (quadruple zeta for CCSD(T)), on ωB97X-D3(BJ) structures, with a shared spin–orbit shift and, unless the value is vertical, zero-point energy. A member may never have been made. Each ion has the lowest form that any start reached. Other isomers weren't searched for, and may lie lower. The check that follows covers only the members that are marked as within it. On 16 measured thresholds of dissociative ionisation (of halomethanes, three hydrides and three carbonyls), ωB97M-V is off by a mean of 0.25 eV (2.1%), which passes the limit of 3% that was set beforehand, as do its trends."], "members": [{"member": "e⁻ + ZnHPh → ZnPh⁺ + H + 2 e⁻ (X = H)", "ωB97M-V": 10.5, "PBE0-D3(BJ)": 10.32, "r²SCAN-D4": 10.46, "B2GP-PLYP-D3(BJ)": 10.33, "CCSD(T)": 10.51}, {"member": "e⁻ + ZnMePh → ZnPh⁺ + CH3 + 2 e⁻ (X = Me)", "ωB97M-V": 10.28, "PBE0-D3(BJ)": 10.15, "r²SCAN-D4": 10.11, "B2GP-PLYP-D3(BJ)": 10.13, "CCSD(T)": 10.33}, {"member": "e⁻ + ZnEtPh → ZnPh⁺ + C2H5 + 2 e⁻ (X = Et)", "ωB97M-V": 9.98, "PBE0-D3(BJ)": 9.84, "r²SCAN-D4": 9.81, "B2GP-PLYP-D3(BJ)": 9.87}, {"member": "e⁻ + ZnPh2 → ZnPh⁺ + Ph + 2 e⁻ (X = Ph)", "ωB97M-V": 10.68, "PBE0-D3(BJ)": 10.51, "r²SCAN-D4": 10.48, "B2GP-PLYP-D3(BJ)": 10.66}], "agreement": {"margin": 0.05, "all methods": {"on_each_member's_sign": {"agree": 4, "disagree": 0}, "on_each_pair's_order": {"agree": 5, "disagree": 0, "too_close_to_tell": 1}}, "PBE0-D3(BJ) against ωB97M-V": {"on_each_member's_sign": {"agree": 4, "disagree": 0}, "on_each_pair's_order": {"agree": 6, "disagree": 0}, "mean_difference": -0.155, "mean_absolute_difference_as_percent_of_the_mean_size": 1.5, "mean_absolute_difference_in_changes_between_members_as_percent_of_their_mean_size": 7.8}, "r²SCAN-D4 against ωB97M-V": {"on_each_member's_sign": {"agree": 4, "disagree": 0}, "on_each_pair's_order": {"agree": 5, "disagree": 0, "too_close_to_tell": 1}, "mean_difference": -0.145, "mean_absolute_difference_as_percent_of_the_mean_size": 1.4, "mean_absolute_difference_in_changes_between_members_as_percent_of_their_mean_size": 20.7}, "B2GP-PLYP-D3(BJ) against ωB97M-V": {"on_each_member's_sign": {"agree": 4, "disagree": 0}, "on_each_pair's_order": {"agree": 6, "disagree": 0}, "mean_difference": -0.112, "mean_absolute_difference_as_percent_of_the_mean_size": 1.1, "mean_absolute_difference_in_changes_between_members_as_percent_of_their_mean_size": 21.1}, "CCSD(T) against ωB97M-V": {"on_each_member's_sign": {"agree": 2, "disagree": 0}, "on_each_pair's_order": {"agree": 1, "disagree": 0}, "mean_difference": 0.03, "mean_absolute_difference_as_percent_of_the_mean_size": 0.3, "mean_absolute_difference_in_changes_between_members_as_percent_of_their_mean_size": 18.2}}}, {"quantity": "the threshold at 0 K of dissociative attachment, with the electron on what remains, in eV", "methods_and_checks": ["A threshold is the least energy that an electron has to bring for the parts at rest, with no barrier or resonance calculated, and a negative one means that the step gives out energy. Single points in PySCF, in a triple-zeta basis with diffuse functions (quadruple zeta for CCSD(T)), on ωB97X-D3(BJ) structures, with a shared spin–orbit shift and, unless the value is vertical, zero-point energy. A member may never have been made. Each ion has the lowest form that any start reached. Other isomers weren't searched for, and may lie lower. Thresholds of attachment aren't checked against measurements."], "members": [{"member": "e⁻ + ZnHPh → ZnPh⁻ + H (X = H)", "ωB97M-V": 2.22, "PBE0-D3(BJ)": 2.12, "r²SCAN-D4": 2.22, "B2GP-PLYP-D3(BJ)": 2.15, "CCSD(T)": 2.2}, {"member": "e⁻ + ZnMePh → ZnPh⁻ + CH3 (X = Me)", "ωB97M-V": 2.0, "PBE0-D3(BJ)": 1.95, "r²SCAN-D4": 1.86, "B2GP-PLYP-D3(BJ)": 1.95, "CCSD(T)": 2.02}, {"member": "e⁻ + ZnEtPh → ZnPh⁻ + C2H5 (X = Et)", "ωB97M-V": 1.7, "PBE0-D3(BJ)": 1.65, "r²SCAN-D4": 1.56, "B2GP-PLYP-D3(BJ)": 1.69}, {"member": "e⁻ + ZnPh2 → ZnPh⁻ + Ph (X = Ph)", "ωB97M-V": 2.4, "PBE0-D3(BJ)": 2.32, "r²SCAN-D4": 2.24, "B2GP-PLYP-D3(BJ)": 2.48}], "agreement": {"margin": 0.05, "all methods": {"on_each_member's_sign": {"agree": 4, "disagree": 0}, "on_each_pair's_order": {"agree": 5, "disagree": 0, "too_close_to_tell": 1}}, "PBE0-D3(BJ) against ωB97M-V": {"on_each_member's_sign": {"agree": 4, "disagree": 0}, "on_each_pair's_order": {"agree": 6, "disagree": 0}, "mean_difference": -0.07, "mean_absolute_difference_as_percent_of_the_mean_size": 3.4, "mean_absolute_difference_in_changes_between_members_as_percent_of_their_mean_size": 7.8}, "r²SCAN-D4 against ωB97M-V": {"on_each_member's_sign": {"agree": 4, "disagree": 0}, "on_each_pair's_order": {"agree": 5, "disagree": 0, "too_close_to_tell": 1}, "mean_difference": -0.11, "mean_absolute_difference_as_percent_of_the_mean_size": 5.3, "mean_absolute_difference_in_changes_between_members_as_percent_of_their_mean_size": 20.7}, "B2GP-PLYP-D3(BJ) against ωB97M-V": {"on_each_member's_sign": {"agree": 4, "disagree": 0}, "on_each_pair's_order": {"agree": 6, "disagree": 0}, "mean_difference": -0.0125, "mean_absolute_difference_as_percent_of_the_mean_size": 2.5, "mean_absolute_difference_in_changes_between_members_as_percent_of_their_mean_size": 21.1}, "CCSD(T) against ωB97M-V": {"on_each_member's_sign": {"agree": 2, "disagree": 0}, "on_each_pair's_order": {"agree": 1, "disagree": 0}, "mean_difference": 0.0, "mean_absolute_difference_as_percent_of_the_mean_size": 0.9, "mean_absolute_difference_in_changes_between_members_as_percent_of_their_mean_size": 18.2}}}]}